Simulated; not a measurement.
{"film": "amorphous In–Ga–Zn oxide (In:Ga:Zn = 1:4:1)", "defect": "one H in an oxygen vacancy", "method": "Plane-wave PAW DFT in VASP 6.6.1, with the potentials In_d, Ga_d_GW, Zn, O and H, at 450 eV, in a periodic amorphous cell of about 72 metal atoms, made self-consistent at the one k-point (¼, ¼, ¼). Each run begins with a rough one in PBEsol, which in a charged cell gives a BRMIX warning, as it starts from neutral atoms. Every run is a single point at a structure that r²SCAN relaxed in our DFT code, in a cell that a learned potential had quenched. A defect's structure is a minimum from a search about one site. It needn't be the lowest there, nor its charge the stable one. The cell has one defect for about 100 O, and a uniform background cancels any charge. Its O are matched to the perfect film's by the least movement, which also names any vacant site, and a distance from the defect is from the nearest of that site and its H. r²SCAN and LAK are meta-GGAs, and HSE06 is a screened hybrid. A shift is a core electron's binding energy, as XPS sees it, less its element's mean in the perfect cell. An initial-state shift has no hole, and is that of the depth of r²SCAN's 1s level, for the metals too. A shift with the hole comes from the cost in total energy of taking an electron from one atom's O 1s, In 3d, Ga 2p or Zn 2p shell and out of the cell, while the valence electrons relax, without spin, and the atoms and the other core electrons are held. That cost less the 1s level's depth is set against its mean over eight O, or two atoms of that metal, drawn at random from the perfect cell, and the difference is added to the initial-state shift. A defect's cell is aligned with the perfect one on the levels of the half of the atoms that lie furthest from the defect. The atoms described are any hydroxyl's O, the nearest metal to any H on metal and, where electrons are trapped, the nearby metal or pair of metals whose spheres gain most s electrons in r²SCAN. Beside an H, those must also match the metals that hold the electrons in our DFT code. If that leaves no O or no metal, the most changed one is added, which is that within 4 Å whose 1s level the defect moves most, up or down. In, Ga and Zn count as bonded to O within 2.65, 2.35 and 2.5 Å, and to H within 2.45, 2.2 and 2.25, and H to O within 1.3.", "film's_making": "The film is modelled by 8 cubic, periodic and stoichiometric cells of 174 atoms, with no surface and no hydrogen of their own. A learned potential cooled each from a melt, at 10 K/ps from 1,900 to 700 K, at no pressure. r²SCAN relaxed the cells to zero pressure, though a cube keeps a shear stress of about 1 GPa, and aged them: it put a vacancy (neutral, and +2) or a proton at each O, or a hydride beside each metal atom, relaxed, undid that and relaxed again, and kept any form that was over 0.04 eV lower with no O–O or metal–metal bond. A wider search can still find lower ones. A sputtered or ALD film isn't made so, and its structure may differ.", "known_errors": "An initial-state shift can have the wrong sign beside a defect: in our first 450 or so defects, r²SCAN's hole added 0.4 to 1.0 eV at a hydroxyl, and took 0.3 to 1.0 eV from a metal with trapped electrons, 0.2 ± 0.1 from a hydride's metal and 0.1 ± 0.2 from an O beside a vacancy. Beside a charged defect that was alone, with no free carriers, the shifts would be roughly 0.2 eV higher for each positive charge and lower for each negative one, which can be 100% of them, and that isn't added. The few drawn atoms leave the zero of the shifts with a hole unsure by about 0.04 eV, or 8% of a shift of 0.5 eV. In five defects' cells, a cutoff of 600 eV or four k-points moved r²SCAN's shifts by at most 0.01 eV, or 2% of their mean size. Between gases, such shifts were within about 5% of those of PySCF with all electrons, though each metal had only two or three gases. No larger cell was tried, and no second code has repeated a film.", "lab_check": "Against hydroxyls' measured O 1s shifts in eight crystalline hydroxides and oxyhydroxides, r²SCAN's were 14% (0.16 eV) off on average, mostly too small, which passes our bar of 25%. LAK's and HSE06's were 12% off. In amorphous InGaZnO₄, ZnGa₂O₄ and ZnAl₂O₄, seven separations of O 1s from a metal's line, less the same in that metal's own oxide, were 92% (0.23 eV) off in r²SCAN, which misses that bar, though the sources themselves scatter by 0.1 to 0.3 eV. The shifts of metal–metal bonds in GaSe and InSe had the right sign and were 33% too small, but are too few for a test. No shift at a vacancy or a hydride was checked.", "series": "XPS shifts: single H atoms in oxygen vacancies in amorphous In–Ga–Zn oxide (In:Ga:Zn = 1:4:1)", "cell": {"name": "cell 2, site 164", "atoms_with_no_defect": "In12 Ga48 Zn12 O102", "side_Å": 12.82, "film's_density_g/cm³": 5.53}, "charge": "+1", "hydrogen_is": "H on metal", "metals_about_the_vacant_site_in_the_perfect_film": "Ga3", "atoms_within_4_Å_of_the_defect_or_described_below,_by_their_numbers_in_this_cell,_xyz_in_Å": "the vacant site: -0.27 0.00 0.56; H 173: 0.00 0.00 0.00; Ga 13: -0.33 -1.46 -0.43; Ga 26: 0.84 1.18 2.26; O 79: -0.96 1.34 2.67; Zn 71: 0.49 1.19 -2.40; O 137: 0.28 -2.64 0.98; Ga 33: 1.66 -1.61 1.87; O 155: 2.15 0.07 -1.90; O 169: 2.47 0.17 1.49; O 167: -1.44 1.34 -2.13; O 144: -2.02 -1.91 -0.94; Ga 52: -2.60 0.53 2.29; O 84: 0.70 -2.39 -1.68; O 154: 0.78 -0.70 3.30; O 80: 1.28 2.54 1.07; O 88: -2.81 -1.31 1.82; O 103: -3.21 1.08 0.59; Ga 57: -2.33 2.01 -0.70; Ga 34: 3.20 -0.02 -0.30; O 105: 2.70 -2.04 0.30; O 106: -1.41 3.22 0.29; Zn 60: 0.35 3.72 -0.17; Ga 56: -3.52 -1.88 0.16; O 141: 1.14 3.10 -1.91", "atoms": [{"line": "O 1s of atom 103", "is": "the most changed O within 4 Å", "neighbours_(and_how_many_O_each_metal_has)": "Ga at 1.82 Å (4 O), Ga at 1.89 Å (4 O), Zn at 2.01 Å (5 O)", "from_the_defect_Å": 3.13, "in_the_perfect_film": "Ga at 1.82 Å (4 O), Ga at 1.85 Å (4 O), Zn at 2.01 Å (4 O)", "moved_from_there_Å": 0.09, "initial-state_shift_in_r²SCAN_eV": -0.24, "of_which_the_change_from_the_perfect_film_eV": -0.21, "shift_with_the_hole_eV": {"r²SCAN": -0.26, "LAK": -0.28, "HSE06": -0.29}}, {"line": "Ga 2p of atom 13", "is": "the nearest metal to an H on metal", "neighbours": "O at 1.82, 1.86 and 1.94 Å; H at 1.56 Å; nearest metal Ga at 3.02 Å", "from_the_defect_Å": 1.56, "in_the_perfect_film": "O at 1.82, 1.83, 1.84 and 1.94 Å; nearest metal Ga at 2.96 Å", "moved_from_there_Å": 0.12, "initial-state_shift_in_r²SCAN_eV": 0.19, "of_which_the_change_from_the_perfect_film_eV": -0.05, "shift_with_the_hole_eV": {"r²SCAN": 0.1, "LAK": 0.08, "HSE06": 0.08}}], "other_atoms_within_4_Å": {"columns": "the atom (and its neighbours), its distance from the defect in Å, its initial-state shift in r²SCAN, and the change in that from the perfect film, in eV", "rows": ["Ga 26 (5 O) 2.34 0.20 0.15", "O 79 (InGa2) 2.59 -0.20 -0.01", "Zn 71 (4 O) 2.73 0.29 0.07", "O 137 (InGa2, was InGa3) 2.73 0.38 -0.12", "Ga 33 (5 O) 2.83 0.07 -0.09", "O 155 (Ga2Zn) 2.87 0.10 -0.01", "O 169 (Ga4) 2.89 0.43 0.02", "O 167 (InGaZn) 2.90 -0.23 0.08", "O 144 (Ga2Zn) 2.93 0.07 -0.09", "Ga 52 (4 O) 2.95 0.42 0.27", "O 84 (Ga3) 3.00 0.05 -0.10", "O 154 (InGa3, was InGa2) 3.01 -0.20 0.16", "O 80 (Ga2Zn) 3.02 -0.37 0.08", "O 88 (InGa2) 3.12 0.10 -0.19", "Ga 57 (4 O) 3.14 -0.25 0.02", "Ga 34 (5 O) 3.21 0.09 0.00", "O 105 (Ga4) 3.40 -0.35 -0.01", "O 106 (Ga2Zn) 3.43 -0.42 -0.06", "Zn 60 (4 O, was 5 O) 3.74 -0.39 0.00", "Ga 56 (4 O) 3.77 0.13 -0.08", "O 141 (InGaZn2) 3.82 0.67 0.05"]}, "initial-state_shifts_in_r²SCAN_of_the_cell's_101_O": {"mean_change_from_the_perfect_film_of_the_14_within_4_Å_eV": -0.03, "greatest_eV": {"here": 1.25, "at_the_same_sites_in_the_perfect_film": 1.29}, "number_over_+0.8_eV": {"here": 1, "at_the_same_sites_in_the_perfect_film": 1}}, "rough_addition_to_the_shifts_beside_the_defect_if_it_were_alone,_with_no_background_or_free_carriers,_as_a_point_charge_in_the_film's_calculated_static_permittivity_eV": 0.22, "mean_seconds_for_one_hole_on_16_vCPUs,_with_the_last_two_starting_from_r²SCAN's_orbitals": {"the start in PBEsol": 358, "r²SCAN": 572, "LAK": 530, "HSE06": 3726}, "run_times": ["r²SCAN ground state, with core levels and field gradients, in VASP, 2 runs (174 atoms): 726 to 783 s each on 16 vCPUs (AMD EPYC).", "single points with a core hole in r²SCAN, then LAK, then HSE06, in VASP, 2 runs (174 atoms): 5,112 to 5,264 s each on 16 vCPUs (AMD EPYC).", "LAK ground state, with core levels and field gradients, in VASP (174 atoms): 951 s on 16 vCPUs (AMD EPYC).", "HSE06 ground state, with core levels and field gradients, in VASP (174 atoms): 4,010 s on 16 vCPUs (Intel Xeon)."]}